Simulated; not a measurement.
{"formula": "Pd3Cu2Au8", "space_group": "P2/m", "property": "Mössbauer parameters", "of": {"nucleus": "197Au"}, "method": {"name": "r²SCAN", "program": "dft", "known_error": "Those of linear gold(I) were 11 to 38% too small, and those of square-planar gold(III) up to 1.9 mm/s off, most of all where the measured one is near zero."}, "notes": ["Spin–orbit coupling is left out, which can move the gradients at and beside Au. In our tests it moved some heavy elements' by next to nothing, and Bi's in Bi₂Se₃ by over half.", "Where the asymmetry is near 1, the signs and Vzz's axis say little."], "caution": "Some of these results are doubtful; see the notes after them.", "values": {"sites": {"Au1": {"isomer_shift_mm_per_s": null, "quadrupole_splitting_mm_per_s": -0.52, "Vzz_1e21_V_per_m2": -4.87, "asymmetry": 0.28, "Vzz_axis": "at 42° to its shortest bond (to Cu)"}, "Au2": {"isomer_shift_mm_per_s": null, "quadrupole_splitting_mm_per_s": 0.04}, "Au3": {"isomer_shift_mm_per_s": null, "quadrupole_splitting_mm_per_s": 0.61, "Vzz_1e21_V_per_m2": 5.56, "asymmetry": 0.46, "Vzz_axis": "towards a neighbouring Pd"}, "Au4": {"isomer_shift_mm_per_s": null, "quadrupole_splitting_mm_per_s": 1.03, "Vzz_1e21_V_per_m2": 8.75, "asymmetry": 0.85, "Vzz_axis": "towards a neighbouring Au"}}}, "structure": {"cell": {"a": 6.404, "b": 4.039, "c": 8.449, "beta": 102.38}, "sites": [["Pd", "1a", 0, 0, 0], ["Pd", "2n", 0.2774, 0.5, 0.9224], ["Cu", "2m", 0.306, 0, 0.425], ["Au", "2m", 0.1087, 0, 0.6787], ["Au", "2m", 0.4368, 0, 0.1485], ["Au", "2n", 0.1522, 0.5, 0.2316], ["Au", "2n", 0.3916, 0.5, 0.6239]], "relaxed_in": "r²SCAN", "starting_structure": "a calculated one from the Alexandria database"}, "ground_state": {"method": "r²SCAN", "program": "dft", "energy_above_hull_meV_per_atom": 51, "magnetic_order": "none"}, "notes_on_the_results": {"notes": ["The parameters are for atoms at rest. Velocities are for the γ ray of 77.3 keV. The splitting has the sign of eQVzz, for the ground level's tabulated quadrupole moment Q of +547 mb (Stone, IAEA, INDC(NDS)-0833, 2021). A site's number counts its element's sites in the structure's order.", "At Au1 the isomer shift comes out as +0.52 mm/s.", "At Au2 the isomer shift comes out as +0.33 mm/s.", "At Au2, a coarser mesh of k-points changes the quadrupole splitting by 0.02 mm/s.", "So its gradient, in 10²¹ V/m², isn't given as a value: Vzz = +0.35 at 51° to its shortest bond (to Cu) and η = 0.34.", "At Au3 the isomer shift comes out as +0.62 mm/s.", "At Au4 the isomer shift comes out as +0.65 mm/s.", "By Löwdin's projections in the DFT code, Au1's d orbitals hold 9.77 electrons, and dxy + dx²−y² − (dxz + dyz)/2 − dz² is +0.03, with z along the axis of Vzz; Au3's d orbitals hold 9.76 electrons, and dxy + dx²−y² − (dxz + dyz)/2 − dz² is −0.02, with z along the axis of Vzz; Au4's d orbitals hold 9.76 electrons, and dxy + dx²−y² − (dxz + dyz)/2 − dz² is −0.03, with z along the axis of Vzz. These counts move charge from anions to cations, so they compare only between sites with like neighbours, and to about 0.03 electron. A positive imbalance makes Vzz more positive, but uneven p orbitals, which aren't counted, often outweigh it.", "The isomer shift is against a source in Pt, from the density at the nucleus by a straight line that is fitted to the measured shifts of 12 sites. It misses those by nearly a fifth of their range, so the shift isn't given as a value."]}, "run_times": {"this_property": ["r²SCAN single point with electric field gradients (13 atoms, 864 k-points): 81 s on 16 vCPUs (Intel Xeon).", "r²SCAN single point with electric field gradients on a coarser k-mesh as a check (13 atoms, 420 k-points): 2.4 min on 4 vCPUs (Intel Xeon).", "r²SCAN single point (13 atoms, 420 k-points): 17 s on 16 vCPUs (AMD EPYC).", "Together these used 36 vCPU-minutes."]}}